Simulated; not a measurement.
{"formula": "ThAgAsO", "space_group": "P4/nmm", "property": "elastic stiffness", "method": {"name": "r²SCAN, from the stresses under strains of about 1% with the atoms relaxed, at 0 K", "program": "dft", "known_error": "In our tests of r²SCAN on semiconductors and insulators without moments, the bulk modulus was typically 6% from the measured one (167 crystals), and the shear modulus 4%, mostly too high (57). The strained cells have tetrahedra with Blöchl's correction."}, "notes": ["The constants are the independent ones, in Voigt's notation, with x along a and y in the plane of a and b.", "The first three moduli are a polycrystal's, as Hill's means of Reuss's and Voigt's bounds, and they give the sound speeds and the Debye temperature. The hydrostatic bulk modulus is a single crystal's, in the limit of zero pressure. The minimum conductivity is Cahill's estimate of what vibrations alone would carry in the same solid fully disordered, at high temperature, and isn't the crystal's.", "An elastically stable crystal can still have unstable vibrations.", "The values leave out spin–orbit coupling.", "The remaining notes are on the crystal's structure and ground state.", "The ground state's two gaps alone don't show whether spin–orbit coupling has inverted the bands.", "r²SCAN puts Cu's and Ag's filled d levels too high, so such a compound's gap is typically 0.6 to 1.1 eV too narrow, and can close.", "With spin–orbit coupling a gap in r²SCAN is usually too narrow, unless the bands are inverted, so it needn't be nearer the real one than the gap without."], "values": {"bulk_modulus_GPa": 117, "shear_modulus_GPa": 59.5, "young_modulus_GPa": 153, "poisson_ratio": 0.28, "elastically_stable": true, "elastic_constants_GPa": {"C11": 226, "C12": 88.9, "C13": 80.2, "C33": 136, "C44": 58.4, "C66": 75.3}, "density_g_per_cm3": 9.75, "hydrostatic_bulk_modulus_GPa": 113, "bulk_modulus_bounds_GPa": [113, 121], "shear_modulus_bounds_GPa": [57.9, 61.0], "universal_anisotropy_index": 0.34, "bulk_over_shear_modulus": 1.96, "young_moduli_along_x_y_z_GPa": [169, 169, 95.0], "linear_compressibilities_along_x_y_z_per_TPa": [1.86, 1.86, 5.17], "longitudinal_sound_speed_km_per_s": 4.48, "transverse_sound_speed_km_per_s": 2.47, "mean_sound_speed_km_per_s": 2.75, "debye_temperature_K": 311, "minimum_lattice_thermal_conductivity_W_per_m_K": 0.75}, "structure": {"origin_choice": 2, "cell": {"a": 4.025, "c": 9.055}, "sites": [["Th", "2c", 0.25, 0.25, 0.3523], ["Ag", "2a", 0.75, 0.25, 0], ["As", "2c", 0.25, 0.25, 0.7941], ["O", "2b", 0.75, 0.25, 0.5]], "relaxed_in": "r²SCAN", "starting_structure": "a calculated one from the Open Quantum Materials Database"}, "ground_state": {"method": "r²SCAN", "program": "dft", "energy_above_hull_meV_per_atom": 0, "magnetic_order": "none"}, "run_times": {"this_property": ["r²SCAN relaxation in a fixed cell for the elastic constants, 4 runs (8 atoms, 2,312 k-points, 4 steps): 40 to 68 s each on 16 vCPUs (Intel Xeon), summing to 3.2 min."]}}